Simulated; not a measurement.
{"formula": "Sc2O3", "space_group": "Ia-3", "property": "point defect", "of": {"defect": "interstitial Sc"}, "method": {"name": "r²SCAN supercell at one k-point, searched from several starting structures in PBEsol, relaxed in VASP, given its energies by single points in our DFT code, corrected for its size, and set against HSE06's band edges, with VASP's changes of energy in a larger supercell of 160 atoms", "program": "VASP 6.6.1 for the supercells' structures, with our DFT code for their energies, our DFT code for the band edges and the permittivity, our DFT code for the search for higher spins, and pydefect 0.10.1 for the correction", "known_error": "This sort of defect wasn't checked systematically, but donors' levels deeper than 0.1 eV were 0.4 eV from measured ones on average, and anion vacancies' 0.6 eV; formation energies were 0.5 eV off for Schottky and Frenkel pairs, nearly all in halides, and a like calculation of neutral oxygen vacancies was 0.8 eV off; those tests had no larger supercell. All those tests but the oxygen vacancies' had VASP's energies for the supercells, and not our DFT code's. For those energies the cells weren't relaxed again in our DFT code, which would usually change the energies only slightly. A capture's relaxation and emission peak are more sensitive to that."}, "notes": ["Where Sc has a partly filled d or f shell, its levels are less sure, since r²SCAN misplaces such a shell.", "The remaining notes are on the crystal's structure and ground state.", "The gap in r²SCAN is typically 20 to 30% too narrow, by our tests."], "caution": "The crystal's structure or ground state is in some doubt; see the notes after the results.", "structure": {"cell": {"a": 9.836}, "sites": [["Sc", "8a", 0, 0, 0], ["Sc", "24d", 0.2859, 0, 0.25], ["O", "48e", 0.0955, 0.1415, 0.6312]], "relaxed_in": "r²SCAN", "starting_structure": "a measured one from the Crystallography Open Database"}, "values": {"host_band_gap_eV": 5.7, "stable_charges": [3, 2, 1, 0, -1], "transition_levels": [{"charges": "+3/+2", "above_valence_band_eV": 3.84, "below_conduction_band_eV": 1.86}, {"charges": "+2/+1", "above_valence_band_eV": 4.57, "below_conduction_band_eV": 1.12}, {"charges": "+1/0", "above_valence_band_eV": null, "below_conduction_band_eV": null}, {"charges": "0/-1", "above_valence_band_eV": 5.2, "below_conduction_band_eV": 0.49}], "formation_energy_with_fermi_level_at_valence_band_top_eV": {"+3": -9.3, "+2": -5.46, "+1": -0.89, "0": null, "-1": 9.24}, "formation_energy_with_fermi_level_in_mid_gap_eV": -0.75, "growth_for_these_energies": {"favours_the_defect": "most", "chemical_potentials_from_elements_at_0_K_eV": {"Sc": 0.0}, "in_equilibrium_with": ["elemental Sc"]}, "opposite_growth": {"chemical_potentials_from_elements_at_0_K_eV": {"Sc": -7.99}, "in_equilibrium_with": ["O₂ gas at 1000 K and 1 bar"], "adds_to_formation_energy_eV": 7.99}, "unpaired_electrons": {"+3": 0, "+2": 1, "+1": null, "0": null, "-1": 0}, "capture_of_a_carrier": {"charge_before": 2, "captures": "hole", "zero_phonon_line_eV": 3.84, "relaxation_energy_eV": 0.88, "mean_phonon_energy_meV": 67, "huang_rhys_factor": null, "classical_barrier_to_nonradiative_capture_eV": null, "emission_peak_if_radiative_eV": 2.96, "emission_width_at_300_K_eV": 0.62}}, "ground_state": {"method": "r²SCAN", "program": "our DFT code", "energy_above_hull_meV_per_atom": 0, "magnetic_order": "none"}, "notes_on_the_results": {"notes": ["Charges from +3 to −1 were calculated, in a supercell of 80 atoms whose images lie 9.8 Å apart. There, at one mean-value k-point, away from Γ, VASP relaxed 18 defect structures with PBEsol, and then, with r²SCAN, the best at each charge that the defect held. A relaxation stops, often at its first step in the second functional, once it is predicted to gain under 4 meV more in the first or 8 meV in the second, and that gain is counted. One that runs out of steps may have up to 50 meV left. The size correction (after Kumagai and Oba) uses a static permittivity of 15.6.", "Aligned by the mean electrostatic potential, HSE06's valence-band top lies 0.68 eV below r²SCAN's, and its conduction-band bottom 0.57 eV above r²SCAN's, whose gap is 4.45 eV with the supercell's settings. Unless it is said below, a deep level stays put while those edges move, so its depth changes by that edge's shift.", "The formation energies and levels are from single points in our DFT code with r²SCAN, at the same k-point, on the structures that VASP relaxed: the perfect cell's and the defect's at charges of +3, +2, +1, 0 and −1. The elements' energies are our DFT code's too, as the chemical potentials are. The structures, the spins, the orbitals that decide which states count, the changes in the larger supercell and the relaxation that follows a capture are VASP's. So are r²SCAN's own gap and band edges above, and the energy by which the perfect crystal traps a carrier, which therefore compares only roughly with the energies here.", "With r²SCAN, VASP also relaxed the states that are stable or nearly so in a larger supercell, of 160 atoms whose images lie 13.9 Å apart, and corrected them likewise. That changed their energies by −0.04 eV at +3, 0.00 eV at +2, +0.01 eV at +1, −0.01 eV at 0 and +0.02 eV at −1. The results include those changes, while the structures, the relaxation that follows a capture and any other state's energy are the first cell's.", "At a charge of +3, it has 6 O at 2.05 to 2.15 Å. At a charge of +2, with one unpaired electron and 86% of the atoms' spin on two Sc, it has 6 O at 2.08 to 2.22 Å and 1 Sc at 2.53 Å. At a charge of +1, with two unpaired electrons and 75% of the atoms' spin on three Sc, it has 6 O at 2.09 to 2.25 Å. At a charge of 0, with one unpaired electron and 39% of the atoms' spin on one Sc, it has 6 O at 2.17 Å. At a charge of −1, it has 6 O at 2.17 Å and 6 Sc at 2.64 Å.", "Where a closed shell's last filled and first empty orbitals lay close in energy and were at least partly localised, our DFT code relaxed it in r²SCAN both without spin and as a triplet, in the first supercell. For the charge of +1, where they lay 0.58 eV apart, the triplet was then relaxed in VASP too, and there it lies 0.03 eV lower than the closed shell, and so takes its place. So the spin at +1 is unsure in r²SCAN. The spins' order may differ in the larger supercell, where they weren't compared. No state with opposed spins and no net moment was sought.", "At a charge of +2 the defect can capture a hole from the valence-band top, which frees 3.84 eV. The atoms then move, by 1.5 amu^½ Å in mass-weighted distance, and give 0.88 eV to phonons, so the emission peaks at 2.96 eV. Of that relaxation, 0.30 eV is the correction for the cell's size, mostly for the ions' polarisation beyond it. The motion and its forces are only those within the cell. By the forces that set off that motion, the phonons' mean energy is 67 meV. That makes the band 0.57 eV wide at half its height in the cold, and 0.62 eV at 300 K. The classical barrier to capture and the Huang–Rhys factor are too sensitive to the small forces that were left on the initial structure to be given. Any error in HSE06's gap passes into these energies. Stiff modes rule the phonons' mean energy, so a Huang–Rhys factor made from it would be a lower bound. The hole is taken from its band's edge, though by this method it first traps itself in this crystal, by 0.44 eV, which would lower the zero-phonon line by as much. In our tests in GaN, this method's emission peaks were 0.15 to 0.9 eV too low.", "O₂ is taken as no richer than at 1000 K and 1 bar, and all else is at 0 K. With the Fermi level near enough to the valence-band top its energy is below zero, so it would form until it had pushed the Fermi level back.", "The size correction reaches 1.5 eV in the first supercell, so the energy at a charge of +3 is less sure. The level (0/−1) lies inside r²SCAN's own conduction band, and would leave the gap if it moved with that edge to HSE06's. Each charge's spin was chosen in PBEsol, unless a triplet was run as above, and at a k-point that splits degenerate levels, so a higher one may be the true one. Only its likeliest places were calculated, so a lower one may have been missed. Only the nearest neighbours are listed, so longer bonds may be left out. HSE06 often makes so wide a gap too narrow, by a few tenths of an eV or, in the widest, by over 2 eV, so levels may lie further from one edge or both than is given, and one just inside the true gap may be missed. The edges' error also passes into the formation energies of charged states, and of those with a shallow or localised carrier.", "At some charges this defect may be lower with a carrier that traps itself beside it, since such a trap wasn't sought at every charge. So the values that this is likeliest to change aren't given, and the others are for the structures that were found.", "The remaining notes are on the crystal's structure and ground state.", "Only estimates put some other structures of this formula higher, so one may still be lower. They rest partly on a stored DFT result in ABINIT's r²SCAN, shifted by a fit to the scale of our DFT code's r²SCAN, and partly on a structure that a learned potential relaxed, and DFT didn't."]}, "run_times": {"this_property": ["Our DFT code, r²SCAN single point, 7 runs: from 9 s (40 atoms, 3×3×3 k-mesh) to 74 s (81 atoms, 1 k-point, spin-polarised) on 4 vCPUs, summing to 4.6 min.", "Our DFT code, HSE06 single point with band energies (40 atoms, 3×3×3 k-mesh, bands at 3 k-points): 2.1 min on 16 vCPUs (AMD EPYC).", "Our DFT code, r²SCAN single point with band energies (40 atoms, 4×4×4 k-mesh, bands at 4 k-points): 6 s on 16 vCPUs (AMD EPYC).", "Our DFT code, r²SCAN DFPT Γ-point phonons, permittivity and Born charges with their ground state (40 atoms, 3×3×3 k-mesh, further k-points of its own for the field's response): 77 s on 16 vCPUs (AMD EPYC).", "pydefect, finite-size charge corrections, 27 runs: 2 to 4 s each on 4 vCPUs, summing to 67 s.", "Our DFT code, r²SCAN relaxation of a supercell's atoms, to compare its spins, 2 runs (81 atoms, 1 k-point): 1.7 min (2 steps) and 11 min (spin-polarised, 5 steps) on 4 vCPUs (Intel Xeon).", "Its runs, timed or not, include those on the perfect crystal, and any on an element, but not those behind its hull of competing phases."]}}